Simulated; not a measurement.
{"formula": "Y3ScPd12", "space_group": "P4/mmm", "property": "electric field gradients and quadrupole couplings", "method": {"name": "r²SCAN", "program": "our DFT code", "known_error": "In our tests on 74 crystals, 83 quadrupole couplings of various elements lay typically 10% from the measured ones, and within 25% four times in five, though small ones can be far off."}, "notes": ["The gradients are for atoms at rest. Vzz is the tensor's principal value of largest size. A coupling is the size of eQVzz/h, for the isotope's tabulated quadrupole moment Q (Stone, IAEA, INDC(NDS)-0833, 2021). A site's number counts its element's sites in the structure's order."], "caution": "Some of these results are doubtful; see the notes after them.", "values": {"sites": {"Y1": {"Vzz_1e21_V_per_m2": null}, "Y2": {"Vzz_1e21_V_per_m2": 0.1, "asymmetry": 0.0}, "Sc": {"Vzz_1e21_V_per_m2": -0.13, "asymmetry": 0.0, "Vzz_axis": "along c", "isotope": "45Sc", "quadrupole_coupling_size_MHz": 0.703, "highest_NQR_line_MHz": 0.151}, "Pd1": {"Vzz_1e21_V_per_m2": -10.4, "asymmetry": 0.0, "isotope": "105Pd", "quadrupole_coupling_size_MHz": 167, "highest_NQR_line_MHz": 50.0}, "Pd2": {"Vzz_1e21_V_per_m2": -7.09, "asymmetry": 0.0, "isotope": "105Pd", "quadrupole_coupling_size_MHz": 113, "highest_NQR_line_MHz": 33.9}, "Pd3": {"Vzz_1e21_V_per_m2": -10.6, "asymmetry": 0.0, "isotope": "105Pd", "quadrupole_coupling_size_MHz": 170, "highest_NQR_line_MHz": 51.0}, "Pd4": {"Vzz_1e21_V_per_m2": -10.2, "asymmetry": 0.09, "isotope": "105Pd", "quadrupole_coupling_size_MHz": 163, "highest_NQR_line_MHz": 48.9}, "Pd5": {"Vzz_1e21_V_per_m2": -9.67, "asymmetry": 0.09, "isotope": "105Pd", "quadrupole_coupling_size_MHz": 154, "highest_NQR_line_MHz": 46.2}}}, "structure": {"cell": {"a": 4.072, "c": 16.221}, "sites": [["Y", "1a", 0, 0, 0], ["Y", "2g", 0, 0, 0.2543], ["Sc", "1b", 0, 0, 0.5], ["Pd", "1c", 0.5, 0.5, 0], ["Pd", "1d", 0.5, 0.5, 0.5], ["Pd", "2h", 0.5, 0.5, 0.254], ["Pd", "4i", 0, 0.5, 0.127], ["Pd", "4i", 0, 0.5, 0.3819]], "relaxed_in": "r²SCAN", "starting_structure": "a calculated one from the Alexandria database"}, "ground_state": {"method": "r²SCAN", "program": "our DFT code", "energy_above_hull_meV_per_atom": 3, "magnetic_order": "none"}, "notes_on_the_results": {"notes": ["In 10²¹ V/m², Vzz comes out as +0.03 (asymmetry 0.00) at Y1. That isn't given as a value, since it changes much with the k-points.", "At Sc, a coarser mesh of k-points changes the gradient by 23%.", "The gradient at Pd1, Pd2, Pd3, Pd4 and Pd5 is what is left of large parts that cancel. In our repeats of gradients over 0.3 × 10²¹ V/m² that passed our other checks, our DFT code's and VASP's sizes differed by over a quarter at 3 of 36 sites of Pd and 12 of 55 of Pt.", "At Y2, Pd1, Pd2, Pd3, Pd4 and Pd5, a coarser mesh of k-points may change the gradient by up to a quarter, or by 0.04 × 10²¹ V/m² where it is small."]}, "run_times": {"this_property": ["Our DFT code, r²SCAN single point with electric field gradients (16 atoms, 676 k-points): 31 s on 16 vCPUs (Intel Xeon).", "Our DFT code, r²SCAN single point with electric field gradients (16 atoms, 324 k-points): 68 s on 4 vCPUs (Intel Xeon).", "Together these used 13 vCPU-minutes."]}}